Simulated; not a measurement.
{"formula": "La5PdSe8", "space_group": "I-4", "property": "electric field gradients and quadrupole couplings", "method": {"name": "r²SCAN+rVV10", "program": "dft", "known_error": "In our tests on 74 crystals, none a known magnet or with a U, 83 quadrupole couplings lay typically 10% from the measured ones, but small ones can be far off, and in four salts with nearly degenerate d orbitals Fe's Mössbauer splittings were mostly 1.6 to 3 times too large."}, "notes": ["The gradients are for atoms at rest. Vzz is the tensor's principal value of largest size. A coupling is the size of eQVzz/h, for the isotope's tabulated quadrupole moment Q (Stone, IAEA, INDC(NDS)-0833, 2021). A site's number counts its element's sites in the structure's order.", "The gradients are those of the magnetic state, whose order, uneven filling of the orbitals or slight distortion can give a site a gradient or an asymmetry that the structure's symmetry forbids. Where it makes a site's atoms differ, the largest is given. An NQR line leaves out the hyperfine field of that order, which would split it.", "The remaining notes are on the crystal's structure and ground state.", "Without a U, the gap in r²SCAN+rVV10 of a compound with moments on an open d shell can be several times too narrow.", "r²SCAN+rVV10 can choose the wrong magnetic order, or give one to a crystal that really has none."], "caution": "Some of these results are doubtful; see the notes after them.", "structure": {"cell": {"a": 8.901, "c": 9.193}, "sites": [["La", "2a", 0, 0, 0], ["La", "8g", 0.1308, 0.2517, 0.614], ["Pd", "2c", 0, 0.5, 0.25], ["Se", "8g", 0.0602, 0.1955, 0.289], ["Se", "8g", 0.0815, 0.3174, 0.9288]], "relaxed_in": "r²SCAN+rVV10", "starting_structure": "a calculated one from the Alexandria database"}, "values": {"sites": {"La1": {"Vzz_1e21_V_per_m2": 4.58, "asymmetry": 0.0, "Vzz_axis": "along c", "isotope": "139La", "quadrupole_coupling_size_MHz": 22.8, "highest_NQR_line_MHz": 4.89}, "La2": {"Vzz_1e21_V_per_m2": 8.4, "asymmetry": 0.25, "Vzz_axis": "at right angles to c", "isotope": "139La", "quadrupole_coupling_size_MHz": 41.8, "highest_NQR_line_MHz": 8.91}, "Pd": {"Vzz_1e21_V_per_m2": null}, "Se1": {"Vzz_1e21_V_per_m2": 11.0, "asymmetry": 0.82}, "Se2": {"Vzz_1e21_V_per_m2": -4.47, "asymmetry": 0.18}}}, "ground_state": {"method": "r²SCAN+rVV10", "program": "dft", "energy_above_hull_meV_per_atom": 88, "magnetic_order": "antiferromagnetic"}, "notes_on_the_results": {"notes": ["In 10²¹ V/m², Vzz comes out as −15.2 (asymmetry 0.00) at Pd. That isn't given as a value, since it's what is left of large parts that cancel, on which our codes have disagreed.", "Where the asymmetry is near 1, Vzz's sign and axis say little."]}, "run_times": {"this_property": ["r²SCAN+rVV10 single point with electric field gradients (28 atoms, 63 k-points, spin-polarised): 3.9 min on 16 vCPUs (Intel Xeon)."]}}